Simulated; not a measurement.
{"formula": "MgAlTiS4", "space_group": "Imma", "property": "refractive index and optical absorption", "method": {"name": "r²SCAN by independent particles, moved to HSE06's gap, without excitons, local fields, phonons or spin–orbit coupling", "program": "dft", "known_error": "We have no test on magnets, and in our tests on 54 other crystals with direct gaps over 1.2 eV, it missed the refractive index measured below the gap by 3% on average."}, "notes": ["HSE06 can hold up moments and open a false gap in a compound that is really a metal, as many with one d electron or a mixed valence are.", "The onsets share the error of HSE06's gap. In our tests on 44 magnetic insulators of 3d metals, HSE06 missed the measured gap, mostly an edge of absorption, by 0.7 eV on average, and was usually too wide.", "Coordinates of k are in the reciprocal axes of the conventional cell.", "The remaining notes are on the crystal's structure and ground state.", "r²SCAN can choose the wrong magnetic order, or give one to a crystal that really has none."], "caution": "Some of these results are doubtful; see the notes after them.", "values": {"refractive_index_at_long_wavelengths": 2.4, "electronic_permittivity": 5.77, "refractive_index_at_589_nm": 2.62, "refractive_index_at_589_nm_by_polarisation": {"along a": 2.69, "along b": 2.52, "along c": 2.67}, "birefringence_at_long_wavelengths": 0.062, "birefringence_at_589_nm": 0.172, "abbe_number": null, "onset_of_direct_absorption_at_1_per_μm_eV": 1.84, "onset_above_band_gap_eV": 0.14, "onset_of_direct_absorption_at_10_per_μm_eV": 2.37, "direct_absorption_at_589_nm_per_μm": 3.2, "efficiency_of_an_ideal_solar_cell_0.5_μm_thick_by_direct_absorption_percent": 22.8}, "structure": {"cell": {"a": 7.211, "b": 7.231, "c": 10.476}, "sites": [["Mg", "4e", 0, 0.25, 0.6233], ["Al", "4a", 0, 0, 0], ["Ti", "4c", 0.25, 0.25, 0.25], ["S", "8h", 0, 0.0132, 0.2331], ["S", "8i", 0.226, 0.25, 0.0108]], "relaxed_in": "r²SCAN", "starting_structure": "a calculated one from the Materials Project"}, "ground_state": {"method": "r²SCAN", "program": "dft", "energy_above_hull_meV_per_atom": 63, "magnetic_order": "antiferromagnetic"}, "notes_on_the_results": {"notes": ["Every transition is moved up by 1.62 eV, which makes the least direct gap 1.83 eV, as in HSE06. The band gap in HSE06 is 1.70 eV, and without phonons nothing is absorbed between the two.", "The transition across r²SCAN's least direct gap, at the zone-boundary point k = (0, 0, 1), is forbidden or nearly so: its Kane energy 2|p|²/m is under 0.01 eV. The first transition at that point whose mean Kane energy is 1 eV or more lies 1.91 eV higher.", "Some polarisation reaches 1 per μm at 1.83 eV, and at 2.28 eV all of them do, a spread of 0.45 eV. By axis, it is first reached at 1.85 eV along a, 1.83 eV along b and 2.28 eV along c.", "Up to 9 eV, the mean ε₂, smoothed by 0.1 eV, has peaks of 2.8 at 2.4 eV, 0.88 at 2.9 eV, 3.0 at 3.7 eV and 8.5 at 8.0 eV.", "Light of 589 nm lies above the direct gap, so the index there is the real part of a complex one, which we haven't tested and which can change fast with the wavelength. The mean index doesn't rise from 656 nm to 486, where it is 2.67 and 2.03, so it has no Abbe number.", "Sunlight (AM1.5G) offers 22.4 mA/cm² above the band gap of 1.70 eV, of which a film 500 nm thick on a mirror, with no reflection at its front, absorbs 17.8 by direct transitions. With only the radiative loss of a perfect absorber with that gap, a film's efficiency would be 22.8%. That is as uncertain as the absorption near the edge.", "The shift exceeds the gap that it corrects, so the strength of the absorption near the edge is uncertain. Where that absorption is strong, the index is uncertain too, even at long wavelengths. In a magnet one shift for all transitions is crude, and those within an ion's own shell, which colour many such crystals, are missing.", "The remaining notes are on the crystal's structure and ground state.", "Calculated moments can open a gap as narrow as this crystal's in one that is really a metal, as r²SCAN's do in TaSe₂, though a real gap may also be wider."]}, "run_times": {"this_property": ["HSE06 single point with band energies (14 atoms, 3×3×3 k-mesh, bands at 6 k-points, spin-polarised): 45 s on 16 vCPUs (AMD EPYC).", "r²SCAN single point with independent-particle optics (14 atoms, 7×7×7 k-mesh, 113 bands, k·p interpolation between the k-points, spin-polarised): 74 s on 16 vCPUs (AMD EPYC).", "r²SCAN single point with independent-particle optics (14 atoms, 7×7×7 k-mesh, 1 k-point for the optics, 28 empty bands, spin-polarised): 67 s on 16 vCPUs (AMD EPYC).", "Together these used 50 vCPU-minutes."]}}